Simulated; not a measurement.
{"formula": "Hf5Mn4Fe", "space_group": "P4/mmm", "property": "magnetic moments under pressure", "method": {"name": "r²SCAN, from cells of slightly less and more volume with the shape and atoms relaxed, at 0 K", "program": "dft", "known_error": "In our tests of r²SCAN on three strongly magnetic metals, the net moment's fall with pressure was within 12% of the measured one in two of them, but three times too small in YFe₂, and in 29 crystals whose d ln m/d ln V was 1 or more, another meta-GGA found no magnetic order in half, and typically differed by a factor of two in the rest."}, "notes": ["r²SCAN can give V, Cr or Mn moments that are too large, or that the real metal lacks, and may then make it far too soft. In one test, on ten metals in which a third or more of the atoms were of those elements and had at least 1 μB, three bulk moduli were 24 to 43% below the measured ones, and the rest within 18%.", "The values leave out spin–orbit coupling.", "The remaining notes are on the crystal's structure and ground state.", "r²SCAN puts the magnetic metals Cr, Fe and Co too low in energy beside many of their compounds, so one that has been made can seem unstable, most of all where that element is among its competing phases.", "r²SCAN can give a metal moments that are too large, or that the real one lacks, and can choose the wrong order.", "r²SCAN's large moments on Mn made several metals' volumes over 5% too large in our tests."], "caution": "The crystal's structure or ground state is in some doubt; see the notes after the results.", "values": {"log_moment_slope_with_log_volume": 1.77, "hydrostatic_bulk_modulus_GPa": 93.1}, "structure": {"cell": {"a": 3.183, "c": 16.644}, "sites": [["Hf", "1a", 0, 0, 0], ["Hf", "2g", 0, 0, 0.2041], ["Hf", "2g", 0, 0, 0.4078], ["Mn", "2h", 0.5, 0.5, 0.1023], ["Mn", "2h", 0.5, 0.5, 0.3059], ["Fe", "1d", 0.5, 0.5, 0.5]], "relaxed_in": "r²SCAN", "starting_structure": "a calculated one from the Alexandria database"}, "ground_state": {"method": "r²SCAN", "program": "dft", "energy_above_hull_meV_per_atom": 125, "magnetic_order": "antiferromagnetic", "kind_of_order_is_decided_in_this_method": false}, "notes_on_the_results": {"notes": ["With 2% less and more volume (steps of 0.02 in ln V), and the shape and atoms relaxed, in the same magnetic order, the pressure changes by +2.00 and −1.72 GPa, which is a bulk modulus of 93.1 GPa. Each 1% of volume changes a by 0.24% and c by 0.52%.", "The integral of the spin density's size, which is 1.53 μB per atom, changes by −3.60% when squeezed and by +3.49% when stretched, so d ln m/d ln V is 1.77.", "The remaining notes are on the crystal's structure and ground state.", "The magnetic order is undecided, since the lowest states are too close to rank with confidence."]}, "run_times": {"this_property": ["r²SCAN relaxation in a fixed cell, 7 runs (20 atoms, 242 k-points, spin-polarised): from 92 s (1 step) to 4.1 min (4 steps) on 16 vCPUs (Intel Xeon), summing to 22 min."]}}